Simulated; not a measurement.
{"formula": "AcRh2Si", "space_group": "Cmcm", "property": "optical response and colour of a metal", "method": {"name": "r²SCAN", "program": "dft", "known_error": "In our tests on 21 metals, its reflectance near 633 nm missed the measured one by 4 percentage points in the median, but by 19 to 28 in copper, TiN and AuAl₂, and in an earlier test by 38 in VN."}, "notes": ["The spectrum is that of independent particles, without local fields or spin–orbit coupling. The free electrons' damping isn't calculated, but taken as 0.1 eV. The transitions between bands are smeared by 0.1 eV, and their lifetimes, which would smooth peaks and dips, are left out.", "A reflectance is a flat surface's at normal incidence, and the colour is that of its mirror reflection in daylight. They and ε are means over polarisations. The film is free-standing and has that mean ε, and the sunlight is AM1.5G. The sphere is far smaller than the wavelength, and a value for a range is a mean over photon energy.", "The lowest plasmon is taken as the first energy at which ε₁ rises through zero with an ε₂ under 2, or under 5 if that zero is sharp. The strongest peak of energy loss can lie far higher. Over 8 eV ε₁ often grazes zero, so the plasmon can be many eV wide, and another zero could have counted. Its energy hasn't been tested against measurement."], "structure": {"cell": {"a": 4.182, "b": 18.148, "c": 4.173}, "sites": [["Ac", "4c", 0, 0.0971, 0.25], ["Rh", "4c", 0, 0.4496, 0.25], ["Rh", "4c", 0, 0.7506, 0.25], ["Si", "4c", 0, 0.3171, 0.25]], "relaxed_in": "r²SCAN", "starting_structure": "a guess, made by putting other elements into another crystal's structure, and relaxing or resizing it with learned potentials"}, "values": {"unscreened_plasma_energy_of_free_electrons_eV": 3.23, "least_unscreened_plasma_energy_over_polarisations_eV": 2.42, "polarisation_of_plasmon_and_onset": "along b", "lowest_plasmon_eV": 12.34, "interband_onset_eV": null, "reflectance_percent": {"450 nm": 49, "550 nm": 49, "633 nm": 52, "650 nm": 53}, "permittivity_at_633_nm": {"ε1": 2.4, "ε2": 20}, "interband_ε2": {"0.5 eV": 36, "0.75 eV": 33, "1 eV": 29, "1.25 eV": 31, "1.5 eV": 25, "2 eV": 19, "3 eV": 15, "5 eV": 6.3}, "colour_CIELAB": {"L*": 76, "a*": 1, "b*": 0, "C*": 1}, "sunlight_absorbed_by_an_opaque_piece_percent": 45, "daylight_through_a_10_nm_film_percent": 25, "width_of_hyperbolic_range_eV": 0.0, "absorption_of_a_small_sphere_in_water_um2_per_um3": {"400 to 700 nm": 15, "700 to 1350 nm": 4.8}, "mean_interband_ε2_from_800_to_2500_nm": 31}, "ground_state": {"method": "r²SCAN", "program": "dft", "energy_above_hull_meV_per_atom": 0, "magnetic_order": "none"}, "notes_on_the_results": {"notes": ["The free electrons' plasma energy is 3.23 eV (2.4 along a, 3.8 along b and 3.3 along c). The plasmon is given for light polarised along b, where the crystal conducts best. That polarisation's ε₁ first rises through zero at 1.01 eV, but with an ε₂ of 25 that is too damped to count as a plasmon. The lowest zero that is sharp, or has little loss, is the plasmon at 12.34 eV.", "For light polarised along b, the ε₂ of the transitions between bands is already over 1 at 0.3 eV, the lowest energy that is looked at, so no onset is given. A clear window, in which it stays under 1 just above the plasmon, is looked for only where the plasmon lies under 5 eV.", "At 633 nm, by axis, ε is 9.1 + 21i along a, −1.7 + 19i along b and −0.14 + 19i along c. Depending on the polarisation, it reflects 50% along a, 55% along b and 53% along c, a contrast of 5 points.", "The absorption of a small sphere of it in water has no strong, clear peak between 0.5 and 5 eV, but rises to 66 μm² per μm³ by 5 eV. The sphere's plasmon needs ε₁ near −3.5 and a small ε₂.", "From 4.71 eV to 5.67 eV, ε₁ is negative for one polarisation and positive for another, and that is the widest of several such stretches. But to count as hyperbolic it has to be larger in size than ε₂ in both, and no such range is 0.05 eV wide. Within that stretch it comes nearest at 5.16 eV, where ε is −0.94 + 6.2i along a, 0.33 + 6.2i along b and 0.84 + 6.2i along c."]}, "run_times": {"this_property": ["r²SCAN single point with independent-particle optics (8 atoms, 432 k-points, 90 empty bands, k·p interpolation between the k-points): 89 min on 4 vCPUs (Intel Xeon)."]}}